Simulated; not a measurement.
{"formula": "In2GeTe6", "space_group": "C2/c", "property": "point defect", "of": {"defect": "Te vacancy", "site": ["Te", "8f", 0.082, 0.058, 0.6351]}, "method": {"name": "r²SCAN+rVV10 supercell at one k-point, searched from several starting structures in PBEsol, corrected for its size, and set against HSE06's band edges", "program": "VASP 6.6.1, with our DFT code for the band edges and the permittivity, and pydefect 0.10.1 for the correction", "known_error": "Seven anion vacancies' levels were 0.6 eV from measured ones on average; formation energies were 0.5 eV off for Schottky and Frenkel pairs, nearly all in halides, and a like calculation of neutral oxygen vacancies was 0.8 eV off."}, "notes": ["Charges from +2 to −2 were calculated, in a supercell of 54 atoms whose images lie 12.6 Å apart. There, at one mean-value k-point, away from Γ, VASP relaxed 17 defect structures with PBEsol, and then, with r²SCAN+rVV10, the best at each charge that the defect held. A relaxation stops, often at its first step in the second functional, once it is predicted to gain under 4 meV more in the first or 8 meV in the second, and that gain is counted. One that runs out of steps may have up to 50 meV left. The size correction (after Kumagai and Oba) uses a static permittivity taken as 15 to 40 by axis. In our DFT code's perturbation theory with r²SCAN a polar vibration is too near zero in frequency to fix the permittivity, and that vibration is taken as real and very soft. Of three sites it is on the one that is lowest at a charge of 0, by 0.02 and 0.15 eV in PBEsol. Its other charges were started only there, and on another site its levels may differ.", "The remaining notes are on the crystal's structure and ground state.", "Without spin–orbit coupling, a narrow gap in r²SCAN+rVV10 of a compound of Sb, Te, Hg or Tl can be too wide as well as too narrow."], "caution": "Some of these results are doubtful; see the notes after them.", "structure": {"cell": {"a": 14.448, "b": 13.701, "c": 7.856, "beta": 119.39}, "sites": [["In", "8f", 0.2032, 0.1089, 0.453], ["Ge", "4e", 0, 0.3569, 0.25], ["Te", "8f", 0.082, 0.058, 0.6351], ["Te", "8f", 0.12, 0.4497, 0.5709], ["Te", "8f", 0.1386, 0.2649, 0.1845]], "relaxed_in": "r²SCAN+rVV10", "starting_structure": "a calculated one from the Alexandria database"}, "values": {"stable_charges": null, "transition_levels": null, "formation_energy_with_fermi_level_at_valence_band_top_eV": null, "formation_energy_with_fermi_level_in_mid_gap_eV": null}, "ground_state": {"method": "r²SCAN+rVV10", "program": "our DFT code", "energy_above_hull_meV_per_atom": 119, "magnetic_order": "none"}, "notes_on_the_results": {"notes": ["The band edges are HSE06's, by our DFT code, 1.2 eV apart. Aligned by the mean electrostatic potential, HSE06's valence-band top lies 0.21 eV below r²SCAN+rVV10's, and its conduction-band bottom 0.15 eV above r²SCAN+rVV10's, whose gap is 0.89 eV with the supercell's settings. These values leave out spin–orbit coupling, which hardly changes the ground state's gap. Unless it is said below, a deep level stays put while those edges move, so its depth changes by that edge's shift.", "The defect's levels aren't settled, since at a charge of +2 and +1 the whole cell rearranged. Started from the same rearrangement, the perfect supercell gains nothing that matters in PBEsol, so the rearrangement is the defect's own, and reaches too far for this cell.", "The study goes on without counting those runs of the defect, so none of the numbers below is settled. That leaves no calculated state at a charge of +1, though one there may be stable. It may lie far lower, so any formation energy below may be far too high, and any charge beyond those that were calculated is a guess. As the Fermi level rises through the gap, the defect's charge goes from 0 to −2. (0/−2) isn't settled: at a charge of −1, its hole might trap itself in so polar a crystal, and no distortion that would trap it was calculated. Whatever that state's energy, the charges 0 and −2 cross 0.67 eV above the valence-band top and 0.58 eV below the conduction-band bottom. The charge of 0 may not be stable at all, since the state at a charge of −1 may lie lower.", "At a charge of 0, its nearest Te (at first 2.78 Å away) moves about 0.45 Å inwards, and its 2 nearest In (at first 2.84 to 3.20 Å away) move by 0.3 to 0.7 Å outwards. At a charge of −2, its nearest Te (at first 2.78 Å away) moves about 0.55 Å inwards, and its 2 nearest In (at first 2.84 to 3.20 Å away) move by up to 0.3 Å outwards and 0.5 Å inwards.", "Formation energy, not settled: 0.66 eV with the Fermi level in mid-gap (0.66 eV at the valence-band top and −0.50 eV at the conduction-band bottom), under the conditions of growth that favour the defect most, with a chemical potential, counted from the element at 0 K, of 0.00 eV for Te, in equilibrium with elemental Te. Where the energy is below zero, the defect would form until it had moved the Fermi level. These energies put the crystal 119 meV per atom above its competing phases of other formulas, so it is taken as level with them, which narrows the chemical potentials' range or fixes them.", "At a charge of +2 and +1 at least one starting structure didn't settle, or rearranged the whole cell, and is left out.", "These further numbers aren't settled. Another state at a charge of +2 isn't counted, since the whole cell rearranged. A state at a charge of −1 isn't counted, since a carrier might trap itself more deeply. If they are counted, then by r²SCAN+rVV10's own states, at +2, 0, −1 and −2, (+2/0) lies 0.38 eV above the valence-band top, and the metastable (−1/−2) lies 0.48 eV above the valence-band top."]}, "run_times": {"this_property": ["Our DFT code, r²SCAN single point (18 atoms, 18 k-points): 27 s on 4 vCPUs (AMD EPYC).", "Our DFT code, r²SCAN single point (18 atoms, 75 k-points): 16 s on 16 vCPUs (AMD EPYC).", "Our DFT code, r²SCAN single point with band energies, 3 runs (18 atoms, 36 k-points): from 13 s (bands at 15 k-points) to 37 s (bands at 84 k-points) on 16 vCPUs (AMD EPYC), summing to 77 s.", "Our DFT code, HSE06 single point with band energies (18 atoms, 18 k-points, bands at 9 k-points): 6.2 min on 32 vCPUs (Intel Xeon).", "Our DFT code, r²SCAN single point with band energies (18 atoms, 36 k-points, bands at 4 k-points): 43 s on 4 vCPUs (Intel Xeon Platinum 8488C).", "Our DFT code, r²SCAN DFPT Γ-point phonons, permittivity and Born charges with their ground state (18 atoms, 36 k-points, 150-point k-mesh for the density and further k-points of its own for the field's response): 18 s on one H100 GPU.", "Our DFT code, r²SCAN DFPT Γ-point phonons with their ground state (18 atoms, 144 k-points): 12 s on one H100 GPU.", "pydefect, finite-size charge corrections, 16 runs: 1 to 3 s each on 4 vCPUs (AMD EPYC), summing to 29 s.", "Its runs, timed or not, include those on the perfect crystal, and any on an element, but not those behind its hull of competing phases."]}}